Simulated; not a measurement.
{"formula": "KGa(PO4)F", "space_group": "Pna2_1", "property": "electric field gradients and quadrupole couplings", "method": {"name": "r²SCAN", "program": "dft", "known_error": "In our tests on 74 crystals, 83 quadrupole couplings of various elements lay typically 10% from the measured ones, and within 25% four times in five, though small ones can be far off."}, "notes": ["The gradients are for atoms at rest. Vzz is the tensor's principal value of largest size. A coupling is the size of eQVzz/h, for the isotope's tabulated quadrupole moment Q (Stone, IAEA, INDC(NDS)-0833, 2021). A site's number counts its element's sites in the structure's order.", "The remaining notes are on the crystal's structure and ground state.", "The gap in r²SCAN is typically 20 to 30% too narrow, by our tests."], "caution": "Some of these results are doubtful; see the notes after them.", "values": {"sites": {"K1": {"Vzz_1e21_V_per_m2": -2.05, "asymmetry": 0.67, "isotope": "39K", "quadrupole_coupling_size_MHz": 2.98, "highest_NQR_line_MHz": 1.6}, "K2": {"Vzz_1e21_V_per_m2": -3.01, "asymmetry": 0.58, "isotope": "39K", "quadrupole_coupling_size_MHz": 4.39, "highest_NQR_line_MHz": 2.32}, "Ga1": {"Vzz_1e21_V_per_m2": 2.44, "asymmetry": 0.39, "Vzz_axis": "at 51° to its shortest bond (to O)", "isotope": "69Ga", "quadrupole_coupling_size_MHz": 10.1, "highest_NQR_line_MHz": 5.16}, "Ga2": {"Vzz_1e21_V_per_m2": 6.17, "asymmetry": 0.88, "Vzz_axis": "towards a neighbouring F", "isotope": "69Ga", "quadrupole_coupling_size_MHz": 25.5, "highest_NQR_line_MHz": 14.3}, "P1": {"Vzz_1e21_V_per_m2": -1.26, "asymmetry": 0.63}, "P2": {"Vzz_1e21_V_per_m2": -1.23, "asymmetry": 0.52}, "O1": {"Vzz_1e21_V_per_m2": 10.6, "asymmetry": 0.33, "isotope": "17O", "quadrupole_coupling_size_MHz": 6.54, "highest_NQR_line_MHz": 1.92}, "O2": {"Vzz_1e21_V_per_m2": 10.2, "asymmetry": 0.36, "isotope": "17O", "quadrupole_coupling_size_MHz": 6.34, "highest_NQR_line_MHz": 1.86}, "O3": {"Vzz_1e21_V_per_m2": 10.0, "asymmetry": 0.53, "isotope": "17O", "quadrupole_coupling_size_MHz": 6.22, "highest_NQR_line_MHz": 1.78}, "O4": {"Vzz_1e21_V_per_m2": 10.1, "asymmetry": 0.42, "isotope": "17O", "quadrupole_coupling_size_MHz": 6.24, "highest_NQR_line_MHz": 1.81}, "O5": {"Vzz_1e21_V_per_m2": 10.4, "asymmetry": 0.32, "isotope": "17O", "quadrupole_coupling_size_MHz": 6.43, "highest_NQR_line_MHz": 1.89}, "O6": {"Vzz_1e21_V_per_m2": 10.7, "asymmetry": 0.34, "isotope": "17O", "quadrupole_coupling_size_MHz": 6.65, "highest_NQR_line_MHz": 1.95}, "O7": {"Vzz_1e21_V_per_m2": 10.5, "asymmetry": 0.33, "isotope": "17O", "quadrupole_coupling_size_MHz": 6.48, "highest_NQR_line_MHz": 1.91}, "O8": {"Vzz_1e21_V_per_m2": 10.5, "asymmetry": 0.4, "isotope": "17O", "quadrupole_coupling_size_MHz": 6.5, "highest_NQR_line_MHz": 1.89}, "F1": {"Vzz_1e21_V_per_m2": 9.06, "asymmetry": 0.55}, "F2": {"Vzz_1e21_V_per_m2": 9.25, "asymmetry": 0.61}}}, "structure": {"cell": {"a": 12.714, "b": 6.302, "c": 10.464}, "sites": [["K", "4a", 0.1044, 0.1927, 0], ["K", "4a", 0.1209, 0.7744, 0.2562], ["Ga", "4a", 0.1121, 0.495, 0.5546], ["Ga", "4a", 0.2468, 0.7518, 0.8051], ["P", "4a", -0.0002, 0.328, 0.3043], ["P", "4a", 0.1841, 0.0003, 0.5529], ["O", "4a", 0.0112, 0.5312, 0.6845], ["O", "4a", 0.0134, 0.4826, 0.4173], ["O", "4a", 0.0968, 0.8141, 0.8236], ["O", "4a", 0.0987, 0.1904, 0.2874], ["O", "4a", 0.1139, 0.8071, 0.5241], ["O", "4a", 0.1144, 0.1927, 0.5813], ["O", "4a", 0.2417, 0.4514, 0.1662], ["O", "4a", 0.2428, 0.5406, 0.9369], ["F", "4a", 0.2263, 0.48, 0.4258], ["F", "4a", 0.229, 0.5277, 0.6756]], "relaxed_in": "r²SCAN", "starting_structure": "a calculated one from the Materials Project"}, "ground_state": {"method": "r²SCAN", "program": "dft", "energy_above_hull_meV_per_atom": 0, "magnetic_order": "none"}, "notes_on_the_results": {"notes": ["By Löwdin's projections, Ga1's p orbital along the axis of Vzz holds 0.40 electrons, and the two across it 0.42 each on average; Ga2's p orbital along the axis of Vzz holds 0.36 electrons, and the two across it 0.43 each on average. These counts move charge from anions to cations, so they compare only between sites with like neighbours, and to about 0.03 electron. In our tests an imbalance of under 0.2 electron followed the gradient poorly.", "Where the asymmetry is near 1, Vzz's sign and axis say little."]}, "run_times": {"this_property": ["r²SCAN single point with electric field gradients (64 atoms, 54 k-points): 46 s on 16 vCPUs (AMD EPYC).", "r²SCAN single point (64 atoms, 54 k-points): 72 s on 16 vCPUs (AMD EPYC).", "Together these used 31 vCPU-minutes."]}}